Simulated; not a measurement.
{"title": "Hydrogen abstraction by a radical, on α-cristobalite SiO₂(101) with 4.9 single silanols per nm²: first AlMe₂Cl monomer binds at O–H and loses Me as CH₄; and in this step the radical OH takes a hydrogen from the grafted group's Me", "sort": "hydrogen abstraction by a radical", "process": "Steps of this sort occur in a plasma's half-cycle of atomic layer deposition. These molecules and this surface are one of many combinations that were calculated for comparison, and need not be a working process.", "equation": "O–AlMeCl* + OH → O–AlCl(CH₂)* + H₂O", "notation": "A star marks what is bound to the surface. The atoms before a grafted atom count the surface's hydrogens that its ligands have taken, and it may be bonded to more. Me is methyl.", "surface": "α-cristobalite SiO₂(101) with 4.9 single silanols per nm², carrying the product of O–H* + AlMe₂Cl → O–AlMeCl* + CH₄. Its Al atom is bonded to one O and one OH of the face's own", "molecules": ["AlMe₂Cl, chlorodimethylaluminium (DMAC)", "OH, hydroxyl radical"], "series": [{"series": "on α-cristobalite SiO₂(101) with 4.9 single silanols per nm²: first a precursor of Al binds at O–H and loses Me as CH₄; and in this step the radical OH takes a hydrogen from the grafted group's Me", "what_changes": "the rest of the precursor", "here": "AlMe₂Cl monomer"}, {"series": "on α-cristobalite SiO₂(101) with 4.9 single silanols per nm²: first AlMe₂Cl monomer binds at O–H and loses Me as CH₄; and in this step the radical R takes a hydrogen from the grafted group's Me", "what_changes": "the radical R", "here": "OH"}], "method": {"slab": "The slab was cut from the bulk crystal, with two sheets of tetrahedra. Its lowest layers are held at the bulk's places, and their cut bonds are capped with H. Its top was annealed with the learned potential PET-MAD-S 1.6, and r²SCAN+rVV10 then chose among several forms. The cell has r²SCAN+rVV10's own lattice constants. For this record DFT relaxed all but the 40 held atoms of the slab's 117 (AlSi₃₂CH₁₈O₆₄Cl), in a periodic cell of 12.86 by 12.86 Å at 99° (1.63 nm²) that is 25 Å high. Any DFT that went into making the slab beforehand, as for its lattice constants, was done in our DFT code, another plane-wave PAW code.", "dft": "Plane-wave PAW DFT in VASP 6.6.1, with a cutoff of 500 eV, the Γ point alone, Gaussian smearing of 0.01 eV and a dipole correction. Each gas is one molecule in a box, at the same cutoff. The PAW datasets are VASP's Al, C_GW_new, Cl_h, H_GW, O_GW_new and Si, whose projectors are applied in real space on slabs. Structures were converged on r²SCAN+rVV10's own forces, to 0.03 eV/Å unless a doubt says otherwise, by our optimiser, in which a learned potential only chooses the next point. Each energy is then a single point from a fresh start, with its total moment held at a whole number. Where a closed shell on a slab had orbitals that polarise easily, or a narrow gap, a start with opposed moments was tried too, and a triplet if that won, if the gap was narrow or, in r²SCAN+rVV10, if one atom had filled and empty levels close together. A molecule with a small gap was tried at other total moments. Other methods began from r²SCAN+rVV10's moments, and on a slab kept an open shell's total. The lowest state is given, and that search can miss a lower one. The values in HSE06-D3(BJ), rev-vdW-DF2 and RPBE are such single points on r²SCAN+rVV10's structures, and not those methods' own minima or saddles. RPBE has no dispersion term, so can put a state that dispersion binds, as it does a large adsorbed molecule, far too high. Short launches in RPBE start each run, seed its spins, and print the charges of r²SCAN+rVV10's orbitals, which they then hold still. Their energies and forces, of which VASP can warn, aren't used.", "search": "The radical was set down by rule at the 2 most open sites, and the path was sought in DFT from there, with no wider search. Another path, or another reaction altogether, may exist.", "zero_point_terms": "They are harmonic, from the vibrations of 7 atoms at and around the reacting bonds, with all the others held. Each is for r²SCAN+rVV10's own states, and needn't suit a method whose value is between others. DFT's are from central differences of 0.03 Å, which soften the turning of an X–H, so that a free H₂'s or HF's reads up to about 200i cm⁻¹. "}, "known_errors": ["This sort of step hasn't been checked against measurements. Where 17 of our saddles' energies from the gas were set against experiments, mostly for small molecules on silicon and metals, r²SCAN+rVV10 was off by 0.38 eV on average (70% of their mean size), and too low in 16. On the same structures the error was 0.30 eV (55%) in rev-vdW-DF2, 0.28 eV (51%) in RPBE. These checks, and any counts of repeated searches, are from calculations in our DFT code, another code. On our DFT code's structures for 81 cases, VASP's barriers and energies differed from that code's by a mean 0.016 eV in r²SCAN+rVV10 (1.4% of their mean size), by 0.009 eV or less in HSE06-D3(BJ) and RPBE (under 1%), and by 0.031 eV in rev-vdW-DF2 (3%). In the 38 quickest of 64 cases that were repeated whole, r²SCAN+rVV10's values differed by a median 0.013 eV (1%). But three of those searches ended with another path or site, and had values up to fourfold, or 1.5 eV, apart.", "In our DFT code, a finer k-mesh moved barriers and reaction energies by under 0.01 eV on average (under 1%), and by 0.17 eV at most.", "Energies are electronic ones, extrapolated to no smearing, with no zero-point, thermal or entropy terms and no spin–orbit coupling. They hold for this slab and coverage, and the slab's size wasn't varied for this case."], "reacting_bonds": {"site_and_mechanism": "from a CH₃ bonded to one Al", "bonds_to_form": ["O118–H114"], "bonds_to_break": ["C113–H114"]}, "outcome": "No barrier was found along this path. DFT followed it downhill to the reacted state. It starts 0.05 eV below the reactants apart, with the gas's nearest atom 2.3 Å from one of the surface's. The path's largest rise is from the path's end to the products apart.", "values": [{"quantity": "barrier from the path's start to its end", "definition": "No saddle was found, in r²SCAN+rVV10. The other methods didn't test that.", "eV": {"r²SCAN+rVV10": 0.0}}, {"quantity": "largest rise", "definition": "Each method's own largest rise from one state to a later one, between the reactants and the products, among the states that it calculated. In r²SCAN+rVV10 it's from the path's end to the products apart.", "eV": {"r²SCAN+rVV10": 0.44, "HSE06-D3(BJ)": 0.37, "rev-vdW-DF2": 0.36, "RPBE": 0.07}, "agreement": "The slab's 3 methods with dispersion span 0.08 eV, or 18% of r²SCAN+rVV10's value.", "zero_point_term_to_add_eV": {"r²SCAN+rVV10": -0.09}}, {"quantity": "reaction energy", "definition": "The energy of the products apart less that of the reactants apart. It's negative where the step releases energy. The surface after was relaxed from this path's end, and may not be in its lowest form.", "eV": {"r²SCAN+rVV10": -0.8, "HSE06-D3(BJ)": -0.74, "rev-vdW-DF2": -0.86, "RPBE": -0.81}, "agreement": "The slab's 3 methods with dispersion agree on the sign, and span 0.12 eV, or 15% of r²SCAN+rVV10's value. RPBE, without dispersion, has the same sign as r²SCAN+rVV10.", "zero_point_term_to_add_eV": {"r²SCAN+rVV10": 0.0}}, {"quantity": "reaction energy before anything leaves", "definition": "The energy of the path's end less that of the reactants apart.", "eV": {"r²SCAN+rVV10": -1.24, "HSE06-D3(BJ)": -1.11, "rev-vdW-DF2": -1.21, "RPBE": -0.88}, "agreement": "The slab's 3 methods with dispersion agree on the sign, and span 0.13 eV, or 10% of r²SCAN+rVV10's value. RPBE, without dispersion, has the same sign as r²SCAN+rVV10.", "zero_point_term_to_add_eV": {"r²SCAN+rVV10": 0.09}}, {"quantity": "desorption energy of what leaves", "definition": "The energy of the products apart less that of the path's end. It includes the surface's relaxation afterwards, and no barrier to it was searched for.", "eV": {"r²SCAN+rVV10": 0.44, "HSE06-D3(BJ)": 0.37, "rev-vdW-DF2": 0.36, "RPBE": 0.07}, "agreement": "The slab's 3 methods with dispersion agree on the sign, and span 0.08 eV, or 18% of r²SCAN+rVV10's value. RPBE, without dispersion, has the same sign as r²SCAN+rVV10.", "zero_point_term_to_add_eV": {"r²SCAN+rVV10": -0.09}}], "notes": ["A separate search over sites and conformers found no product of this equation alone that lies more than 0.05 eV below this path's.", "HSE06-D3(BJ)'s exact exchange is on VASP's coarser grid (PRECFOCK = Fast). "], "states": {"about": "All of these are r²SCAN+rVV10's, unless a key names another method. An atom's number is its place in the cell, and a bonded neighbour is any atom within about 1.3 times the sum of the covalent radii, which at a saddle can be a mere contact. Energies count from the surface before the step, with any arriving gas far away. Stiff vibrations are the harmonic ones above 1300 cm⁻¹, of the atoms around the reacting bonds alone. An atom's moment is that within its Voronoi cell. A slab's gap and edges are those of the whole thin slab at its k-points, surface states and underside included, so they aren't the material's own. Where a molecule has no bound empty level, its LUMO is a state of its box. The dipole is the whole cell's, and is positive where its positive end is on top. Bader's charges are from VASP's smooth valence density, in basins that critic2 found, and in tests lay up to 0.23 e from those of our DFT code (about 6% of Si's, and 10% of H's). ", "in_order": [{"state": "the surface before the step", "is": "a minimum", "lengths_Å": {"C113–H114": 1.09}, "stiff_vibrations_per_cm": [1439, 1440, 3009, 3088, 3090], "bonded_neighbours_Å": {"C113": "H114 1.09, H116 1.10, H115 1.10, Al112 1.93", "H114": "C113 1.09"}, "bader_charges_e": {"C113": -0.7, "H114": 0.0}, "gap_eV": {"r²SCAN+rVV10": 5.51, "HSE06-D3(BJ)": 6.39}, "band_edges_from_the_vacuum_eV": {"r²SCAN+rVV10": {"highest_filled": -7.32, "lowest_empty": -1.82}, "HSE06-D3(BJ)": {"highest_filled": -7.99, "lowest_empty": -1.6}}, "dipole_e_Å": -0.3}, {"state": "the arriving gas", "is": "a molecule of HO", "stiff_vibrations_per_cm": [3693], "bonded_neighbours_Å": {"O118": "H119 0.97"}, "bader_charges_e": {"O118": -0.61}, "moments_muB": {"molecule": 1.0, "O118": 0.95}, "homo_lumo_gap_eV": {"r²SCAN+rVV10": 2.33, "HSE06-D3(BJ)": 4.09}}, {"state": "the path's start", "is": "no minimum, but the point from which DFT's free relaxation began, as a rule placed it", "energy_eV": -0.05, "lengths_Å": {"O118–H114": 2.33, "C113–H114": 1.1}}, {"state": "the path's end", "is": "a minimum", "energy_eV": -1.24, "lengths_Å": {"O118–H114": 0.97, "C113–H114": 2.76}, "stiff_vibrations_per_cm": [1381, 1597, 3073, 3152, 3714, 3813], "bonded_neighbours_Å": {"C113": "H116 1.09, H115 1.09, Al112 1.94", "H114": "O118 0.97", "O118": "H114 0.97, H119 0.97, Al112 2.08"}, "bader_charges_e": {"C113": -0.82, "H114": 0.67, "O118": -1.33}, "moments_muB": {"cell": 1.0, "C113": 0.74}, "gap_eV": {"r²SCAN+rVV10": 3.16, "HSE06-D3(BJ)": 3.85}, "dipole_e_Å": 0.37, "other_bonds_since_the_reactants": "Al112–O118 formed"}, {"state": "the surface after the step", "is": "a minimum", "stiff_vibrations_per_cm": [1376, 3086, 3166], "bonded_neighbours_Å": {"C113": "H116 1.09, H115 1.09, Al112 1.92"}, "bader_charges_e": {"C113": -0.76}, "moments_muB": {"cell": 1.0, "C113": 0.76}, "gap_eV": {"r²SCAN+rVV10": 3.14, "HSE06-D3(BJ)": 3.88}, "band_edges_from_the_vacuum_eV": {"r²SCAN+rVV10": {"highest_filled": -6.1, "lowest_empty": -2.96}, "HSE06-D3(BJ)": {"highest_filled": -6.6, "lowest_empty": -2.72}}, "dipole_e_Å": -0.3}, {"state": "the leaving gas", "is": "a molecule of H₂O", "lengths_Å": {"O118–H114": 0.96}, "stiff_vibrations_per_cm": [1637, 3781, 3885], "bonded_neighbours_Å": {"H114": "O118 0.96", "O118": "H114 0.96, H119 0.96"}, "bader_charges_e": {"H114": 0.62, "O118": -1.25}, "homo_lumo_gap_eV": {"r²SCAN+rVV10": 7.2, "HSE06-D3(BJ)": 7.96}}]}, "structures": {"about": "Positions in Å of the reacting groups and the atoms that hold them, with the vacuum along +z. The slab is periodic in its plane, so two bonded atoms may be printed a cell apart. The minima and saddles are r²SCAN+rVV10's.", "the path's start": "Al112 2.88 11.38 15.02; C113 3.10 9.91 16.25; H114 2.28 9.91 16.97; H115 4.04 9.97 16.81; H116 3.08 8.93 15.75; O118 0.52 10.00 18.50; H119 0.91 10.22 19.36", "the path's end": "Al112 2.74 11.46 15.18; C113 3.39 9.92 16.18; H114 0.87 10.82 16.87; H115 3.55 9.91 17.26; H116 3.67 8.97 15.74; O118 1.10 11.66 16.45; H119 1.30 12.29 17.16"}, "run_times": ["search for the lowest product with the learned potential PET-MAD and D3(BJ), 2 runs (119 to 122 atoms): 476 to 595 s each on 16 vCPUs (AMD EPYC).", "first guesses at the step's saddles with the learned potential PET-MAD and D3(BJ) (122 atoms): 527 s on 16 vCPUs (AMD EPYC).", "relaxations with a learned potential, and not DFT (117 atoms): 47 s on one shared H100.", "checks of the proposed structures with the learned potential PET-MAD and D3(BJ) (122 atoms): 39 s on 8 vCPUs (Intel Xeon).", "r²SCAN+rVV10 relaxation in VASP, with the learned potential PET-MAD choosing the steps (112 atoms): 765 s on 16 vCPUs (AMD EPYC).", "r²SCAN+rVV10 single point in VASP, after a rough start in RPBE, 13 runs (112 to 119 atoms): 230 to 1,319 s each on 32 vCPUs (AMD EPYC, Intel Xeon).", "r²SCAN+rVV10 relaxation of a molecule in VASP, with the learned potential PET-MAD choosing the steps, 3 runs (2 to 10 atoms): 107 to 1,090 s each on 8 vCPUs (AMD EPYC).", "r²SCAN+rVV10 single point of a molecule in VASP, after a rough start in RPBE, 3 runs (2 to 10 atoms): 98 to 185 s each on 8 vCPUs (AMD EPYC).", "r²SCAN+rVV10 relaxation in VASP, with the learned potential PET-MAD choosing the steps, 10 runs (116 to 117 atoms): 294 to 14,186 s each on 32 vCPUs (AMD EPYC, Intel Xeon).", "r²SCAN+rVV10 search for saddles and their ends in VASP, with the learned potential PET-MAD choosing the steps (119 atoms): 66,732 s on 32 vCPUs (AMD EPYC).", "rev-vdW-DF2 single point of a molecule in VASP, after a rough start in RPBE, 2 runs (2 to 3 atoms): 29 to 171 s each on 8 vCPUs (AMD EPYC).", "RPBE single point of a molecule in VASP, after a rough start in RPBE, 2 runs (2 to 3 atoms): 16 to 95 s each on 8 vCPUs (AMD EPYC).", "HSE06-D3(BJ) single point of a molecule in VASP, after a rough start in RPBE, 2 runs (2 to 3 atoms): 34 to 84 s each on 8 vCPUs (AMD EPYC).", "rev-vdW-DF2 single point in VASP, after a rough start in RPBE, 3 runs (116 to 119 atoms): 192 to 369 s each on 16 vCPUs (AMD EPYC, Intel Xeon).", "RPBE single point in VASP, after a rough start in RPBE, 3 runs (116 to 119 atoms): 306 to 580 s each on 16 vCPUs (AMD EPYC, Intel Xeon).", "HSE06-D3(BJ) single point in VASP, after a rough start in RPBE, 3 runs (116 to 119 atoms): 729 to 1,031 s each on 32 vCPUs (AMD EPYC).", "r²SCAN+rVV10 force constants by finite differences in VASP, 3 runs (116 to 119 atoms): 2,127 to 9,607 s each on 32 vCPUs (AMD EPYC, Intel Xeon).", "r²SCAN+rVV10 force constants by finite differences in VASP, 2 runs (2 to 3 atoms): 551 to 963 s each on 8 vCPUs (AMD EPYC, Intel Xeon)."]}